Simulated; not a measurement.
{"material": "amorphous Hf₆₆Zr₂₆La₈ oxide", "family": "amorphous high-κ oxides", "design": {"base": "Hf", "second": "La", "second_percent": 8, "third": "Zr", "third_percent": 26, "fourth": null, "fourth_percent": 0, "nitrogen": 0}, "nominal_atomic_percent": {"Hf": 22.3, "La": 2.7, "O": 66.22, "Zr": 8.78}, "method": "One cell of this glass, which learned potentials quenched from the melt and DFT then relaxed. One cell's values scatter about the glass's. Springs kept the hot anions from pairing. So fast a quench leaves more disorder than a real glass has, and the composition may really crystallise or unmix. VASP then calculated the cells in r²SCAN+rVV10 at one k-point, without spin. A cell counts as relaxed if no force is over 0.15 eV/Å. A learned potential proposes how the ions follow a strain or a field, and directions in which it slides are pinned. That can leave one cell's modulus a fifth too high. The moduli are Voigt's averages, an upper bound. Neighbours are counted within 1.32 times the cation's usual distance to its three nearest anions, and their means are over the cations. The mean bond length averages each kind of bond's median. The formation energy is from the elements' crystals and molecules, whose runs had their own cutoff and k-meshes, with no correction. The electrons' responses are plain r²SCAN's. The spectrum is of independent electrons on a finer mesh, with the empty bands raised by HSE06's shift. Tauc's line is fitted where α is 30,000 to 200,000 per cm, and no gap is given where it ends well below the cells' lowest transitions. The index is at 633 nm, from ε∞ in a finite field, with that spectrum's dispersion.", "check_against_measurements": {"summary": "Against measurements on dense films and bulk glasses of oxides and oxynitrides, this method's mean error, and its root-mean-square error in a change, were: density 1% low and 5% (45 cases); Young's modulus 18% low and 21% (29 cases); index 1% high and 3% (34 cases); dielectric constant κ 3% low and 37% (76 cases); Tauc gap 13% low and 23% (31 cases, and 1 with no value). Over amorphous materials of all sorts, they were 1% high and 2% for 50 bond lengths, and 1% high and 13% for 53 coordination numbers. No formation energy or thermal conductivity was compared.", "properties": {"density": {"bar": "met", "least_change_taken_as_resolved": "12%"}, "Young's modulus": {"bar": "missed, with an error in a change of 21% (23% among films), against a bar of 11% and 64% for predicting no change", "least_change_taken_as_resolved": "26%"}, "refractive index": {"bar": "missed, with an error in a change of 4.1% among films, against a bar of 3.5% and 19% for predicting no change", "least_change_taken_as_resolved": "7%"}, "dielectric constant κ": {"bar": "missed, with an error in a change of 37% (45% among films), against a bar of 15% and 90% for predicting no change", "least_change_taken_as_resolved": "57%"}, "Tauc gap": {"bar": "missed, with an error in a change of 23%, against a bar of 9% and 39% for predicting no change", "least_change_taken_as_resolved": "26%"}, "mean bond length": {"bar": "missed, with an error in a change of 2.7% among films, against a bar of 2% and 22% for predicting no change", "least_change_taken_as_resolved": "4%"}, "mean coordination number": {"bar": "missed, with an error in a change of 13% (15% among films), against a bar of 10% and 69% for predicting no change", "least_change_taken_as_resolved": "17%"}}}, "atoms_in_the_cell": {"Hf": 22, "La": 4, "O": 66, "Zr": 8}, "density_g_per_cm3": 8.058, "youngs_modulus_gpa": 126.57, "mean_coordination": 6.324, "mean_bond_length_angstrom": 2.153, "formation_energy_ev_per_atom": -3.721, "static_dielectric_constant": 21.389, "refractive_index": 2.101, "tauc_gap_ev": 5.484, "bulk_modulus_gpa": 102.583, "shear_modulus_gpa": 48.893, "electronic_dielectric_constant": 4.284, "hse06_gap_between_levels_at_gamma_ev": 5.494, "failures": [], "structure_from_the_learned_potential": {"cubic_cell_side_angstrom": 10.925, "positions_angstrom": {"Hf": [[8.445, 6.555, 2.83], [0.384, 3.335, 9.873], [8.572, 0.202, 9.979], [3.249, 3.828, 2.976], [2.197, 5.908, 8.592], [3.935, 4.879, 0.111], [2.096, 1.21, 1.022], [2.956, 1.655, 8.061], [7.537, 0.167, 1.927], [8.275, 2.994, 7.428], [5.867, 0.31, 7.647], [3.23, 9.455, 6.861], [0.775, 4.29, 5.989], [8.728, 5.639, 5.958], [7.425, 8.07, 0.213], [4.028, 4.532, 6.01], [6.664, 8.635, 4.936], [8.322, 8.521, 7.96], [1.196, 1.134, 4.354], [4.59, 7.087, 2.391], [0.939, 6.211, 0.799], [10.565, 3.766, 2.287]], "La": [[7.97, 4.151, 10.794], [4.137, 9.523, 10.781], [0.558, 9.107, 9.736], [4.561, 0.182, 3.835]], "O": [[7.688, 6.192, 0.971], [7.543, 10.377, 8.405], [8.607, 8.464, 1.982], [2.443, 3.863, 4.824], [9.025, 0.147, 3.302], [9.214, 1.227, 6.947], [7.0, 7.401, 9.247], [10.716, 10.886, 5.285], [6.549, 10.01, 3.295], [5.662, 3.8, 10.636], [10.397, 0.489, 9.271], [7.407, 1.609, 0.054], [10.447, 9.301, 7.542], [1.668, 8.338, 6.038], [9.7, 3.887, 6.217], [9.446, 7.024, 7.264], [9.339, 3.06, 9.167], [4.93, 9.387, 8.203], [10.43, 4.708, 0.192], [6.784, 10.06, 0.296], [5.004, 6.119, 6.512], [6.263, 1.733, 2.403], [9.377, 10.798, 0.857], [0.322, 8.507, 3.785], [10.84, 6.022, 5.428], [8.669, 7.392, 4.676], [7.806, 5.062, 4.167], [8.578, 9.391, 5.883], [5.448, 7.751, 0.62], [2.502, 10.486, 4.81], [4.694, 5.037, 2.032], [8.523, 3.477, 2.137], [6.502, 10.792, 5.752], [6.768, 7.877, 6.793], [1.961, 10.598, 8.032], [6.298, 7.272, 3.444], [0.402, 2.414, 0.93], [7.51, 4.822, 7.302], [0.818, 6.832, 9.72], [4.535, 8.883, 5.299], [4.198, 5.755, 9.224], [8.991, 8.934, 9.932], [1.368, 1.868, 6.523], [2.344, 5.551, 6.625], [10.264, 5.841, 2.432], [1.609, 4.643, 2.148], [3.67, 8.966, 2.588], [2.772, 1.825, 3.097], [2.0, 10.386, 0.1], [2.978, 6.666, 0.826], [4.176, 0.48, 1.197], [4.056, 0.526, 6.716], [2.025, 4.668, 10.328], [0.128, 2.883, 4.032], [1.921, 1.966, 9.777], [0.388, 8.192, 1.07], [0.893, 0.195, 2.527], [7.624, 2.316, 5.13], [4.999, 3.655, 4.329], [3.828, 3.317, 7.516], [3.189, 6.594, 3.799], [3.539, 2.955, 0.927], [0.815, 4.251, 8.087], [3.07, 7.825, 8.247], [4.56, 0.963, 9.399], [6.681, 2.043, 8.076]], "Zr": [[8.52, 0.387, 5.229], [6.945, 3.321, 3.637], [5.229, 7.227, 8.091], [0.082, 0.364, 7.312], [10.513, 8.153, 5.74], [10.425, 9.603, 2.217], [2.375, 8.383, 4.085], [5.313, 1.866, 0.171]]}}, "structure_relaxed_by_dft": {"cubic_cell_side_angstrom": 10.891, "positions_angstrom": {"Hf": [[8.418, 6.553, 2.824], [0.373, 3.267, 9.842], [8.602, 0.288, 9.921], [3.236, 3.826, 2.965], [2.167, 5.866, 8.564], [3.909, 4.856, 0.1], [2.105, 1.195, 1.021], [2.957, 1.635, 8.041], [7.541, 0.183, 1.912], [8.219, 2.972, 7.381], [5.845, 0.295, 7.655], [3.218, 9.406, 6.849], [0.743, 4.269, 5.953], [8.684, 5.646, 5.964], [7.426, 8.078, 0.211], [3.989, 4.531, 5.982], [6.641, 8.595, 4.937], [8.312, 8.511, 7.944], [1.193, 1.136, 4.335], [4.589, 7.054, 2.368], [0.917, 6.177, 0.794], [10.516, 3.748, 2.264]], "La": [[7.935, 4.189, 10.706], [4.119, 9.468, 10.779], [0.589, 9.056, 9.665], [4.572, 0.213, 3.89]], "O": [[7.693, 6.196, 0.958], [7.526, 10.364, 8.413], [8.581, 8.471, 1.985], [2.415, 3.846, 4.802], [9.039, 0.189, 3.275], [9.154, 1.196, 6.922], [7.006, 7.381, 9.225], [10.674, 10.842, 5.256], [6.599, 10.016, 3.346], [5.635, 3.786, 10.592], [10.445, 0.554, 9.243], [7.39, 1.616, 0.06], [10.4, 9.298, 7.517], [1.665, 8.306, 6.015], [9.639, 3.872, 6.192], [9.448, 7.018, 7.255], [9.27, 2.965, 9.146], [4.921, 9.32, 8.178], [10.385, 4.655, 0.178], [6.732, 10.031, 0.327], [4.963, 6.123, 6.468], [6.229, 1.731, 2.391], [9.357, 10.792, 0.832], [0.334, 8.488, 3.76], [10.77, 6.003, 5.393], [8.637, 7.391, 4.666], [7.787, 5.056, 4.164], [8.539, 9.366, 5.882], [5.444, 7.684, 0.599], [2.491, 10.458, 4.808], [4.699, 5.016, 2.02], [8.475, 3.483, 2.112], [6.464, 10.735, 5.764], [6.781, 7.799, 6.776], [1.958, 10.563, 7.997], [6.302, 7.259, 3.412], [0.404, 2.394, 0.934], [7.501, 4.831, 7.359], [0.772, 6.776, 9.681], [4.513, 8.846, 5.274], [4.174, 5.716, 9.18], [8.986, 8.945, 9.906], [1.372, 1.864, 6.491], [2.304, 5.528, 6.595], [10.232, 5.829, 2.398], [1.593, 4.617, 2.126], [3.692, 8.931, 2.576], [2.768, 1.822, 3.104], [1.984, 10.335, 0.101], [2.967, 6.644, 0.822], [4.147, 0.479, 1.198], [4.05, 0.517, 6.687], [2.003, 4.632, 10.295], [0.111, 2.882, 4.028], [1.959, 1.953, 9.768], [0.389, 8.156, 1.051], [0.909, 0.198, 2.514], [7.558, 2.311, 5.12], [4.964, 3.643, 4.321], [3.806, 3.315, 7.494], [3.188, 6.547, 3.788], [3.532, 2.942, 0.942], [0.787, 4.204, 8.064], [3.024, 7.793, 8.252], [4.554, 0.931, 9.37], [6.62, 2.053, 8.048]], "Zr": [[8.462, 0.381, 5.187], [6.904, 3.332, 3.609], [5.233, 7.175, 8.081], [0.082, 0.38, 7.268], [10.48, 8.148, 5.706], [10.417, 9.582, 2.188], [2.392, 8.353, 4.063], [5.306, 1.855, 0.188]]}}, "run_times": ["melt and quench on the learned potential PET-MAD-S 1.6 (with VASP's single points, to correct its pressure), 6 runs (98 to 100 atoms): 7,912 to 17,747 s each on 4 vCPUs (AMD EPYC).", "r²SCAN+rVV10 relaxation in VASP, 6 runs (98 to 100 atoms): 315 to 3,295 s each on 16 vCPUs (AMD EPYC, Intel Xeon).", "r²SCAN response to a field in VASP, 4 runs (98 to 100 atoms): 1,465 to 4,091 s each on 16 vCPUs (AMD EPYC, Intel Xeon).", "r²SCAN+rVV10 force constants in VASP, 4 runs (98 to 100 atoms): 646 to 1,693 s each on 16 vCPUs (AMD EPYC).", "r²SCAN+rVV10 elastic constants in VASP, 6 runs (98 to 100 atoms): 1,091 to 2,172 s each on 16 vCPUs (AMD EPYC).", "HSE06 levels in VASP, 4 runs (98 to 100 atoms): 316 to 483 s each on 16 vCPUs (AMD EPYC, Intel Xeon).", "r²SCAN optical spectrum in VASP, 4 runs (98 to 100 atoms): 586 to 1,483 s each on 16 vCPUs (AMD EPYC, Intel Xeon)."]}